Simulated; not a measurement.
{"formula": "Fr2LiGaF6", "space_group": "P-3m1", "property": "band gap", "method": {"name": "HSE06, without phonons or spin–orbit coupling, but for the values that name the coupling", "program": "dft"}, "notes": ["HSE06's band edges were sought on its k-mesh, at points where the ground state's bands lie at or near their edges, and where its own levels pointed to a narrower gap. So a place that symmetry doesn't fix is usually taken from those bands, and is only rough.", "The change that spin–orbit coupling makes to the gap is from HSE06 made self-consistent with it.", "Coordinates of k are in the reciprocal axes of the conventional cell.", "The remaining notes are on the crystal's structure and ground state.", "Nearly all the compounds of Fr from which the hull is built are copies of like elements' compounds, so a missing competing phase is likelier than usual."], "structure": {"cell": {"a": 6.377, "c": 5.077}, "sites": [["Fr", "2d", "1/3", "2/3", 0.2288], ["Li", "1a", 0, 0, 0], ["Ga", "1b", 0, 0, 0.5], ["F", "6i", 0.1356, 0.8644, 0.73]], "relaxed_in": "r²SCAN", "starting_structure": "a guess, made by putting other elements into another crystal's structure, with its cell estimated from like compounds, by learned potentials and a fit to DFT's volumes"}, "values": {"band_gap_eV": 8.21, "gap_type": "indirect", "valence_top_at": "near k = (0, 0.25, 0.01)", "conduction_bottom_at": "Γ", "least_direct_gap_eV": 8.26, "least_direct_gap_at": "Γ", "band_gap_with_spin_orbit_eV": 7.73, "gap_type_with_spin_orbit": "direct, or nearly so", "least_direct_gap_with_spin_orbit_eV": 7.73}, "ground_state": {"method": "r²SCAN", "program": "dft", "energy_above_hull_meV_per_atom": 0, "band_gap_eV": 6.99, "band_gap_with_spin_orbit_eV": 6.75, "magnetic_order": "none"}, "notes_on_the_results": {"notes": ["At their nearest, the two edges' k-points lie 0.29 Å⁻¹ apart."], "on_the_method": {"known_error": "In our tests on 19 halides to which it gave over 6 eV, HSE06 was 2 eV narrower than the measured gap on average."}}, "run_times": {"this_property": ["HSE06 single point with band energies, 2 runs (10 atoms, 36 k-points): 12 s (bands at 1 k-point) and 15 s (bands at 3 k-points) on 16 vCPUs (Intel Xeon).", "HSE06+SOC single point with band energies (10 atoms, 36 k-points, bands at 1 k-point): 9.7 min on 32 vCPUs (Intel Xeon).", "Together these used 5.3 vCPU-hours."]}}